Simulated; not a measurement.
{"formula": "ZrTi4Co", "space_group": "C2/m", "property": "plasma frequency and Fermi velocity", "method": {"name": "r²SCAN", "program": "The DFT code and BoltzTraP2 26.3.1", "known_error": "In our tests on 28 metals, its plasma frequencies missed the measured ones by 13% in the median and were mostly too high, most of all in the magnets Fe and FeSn, at 1.7 and 2.6 times the measured."}, "notes": ["BoltzTraP2 interpolated the bands from 2130 irreducible k-points. The sums over the Fermi surface are at 300 K, without spin–orbit coupling. The plasma frequency is Drude's, unscreened. All electrons are taken to have one mean free path λ, which isn't calculated. Correlations that make electrons heavier are left out.", "These are the figures of the magnetic order that is given, and can change much with that order.", "The remaining notes are on the crystal's structure and ground state.", "r²SCAN puts the magnetic metals Cr, Fe and Co too low in energy beside many of their compounds, so one that has been made can seem unstable, most of all where that element is among its competing phases.", "r²SCAN can give a metal moments that are too large, or that the real one lacks, and can choose the wrong order."], "values": {"plasma_frequency_eV": 2.14, "rms_fermi_velocity_1e5_m_per_s": 1.89, "resistivity_times_mean_free_path_1e-16_ohm_m2": 23.1, "lowest_plasma_frequency_eV": 1.49, "highest_plasma_frequency_eV": 2.59, "resistivity_times_mean_free_path_along_best_axis_1e-16_ohm_m2": 16.0, "resistivity_times_mean_free_path_along_worst_axis_1e-16_ohm_m2": 42.3}, "structure": {"cell": {"a": 9.685, "b": 4.459, "c": 5.519, "beta": 121.4}, "sites": [["Zr", "2a", 0, 0, 0], ["Ti", "4i", 0.2895, 0, 0.6526], ["Ti", "4i", 0.3506, 0, 0.1968], ["Co", "2c", 0, 0, 0.5]], "relaxed_in": "r²SCAN", "starting_structure": "a calculated one from the Alexandria database"}, "ground_state": {"method": "r²SCAN", "program": "dft", "energy_above_hull_meV_per_atom": 77, "magnetic_order": "antiferromagnetic"}, "notes_on_the_results": {"notes": ["The plasma frequency is 2.59 eV along b, 2.18 at 10° from the normal to the ab plane and 1.49 at 10° from a, with a root mean square of 2.14. On their own k-mesh, these sums have 0.83 states per eV and atom at the Fermi level.", "The resistivity times λ is 16.0 × 10⁻¹⁶ Ω m² along b, 23.1 at 5° from the normal to the ab plane and 42.3 at 5° from a, with a harmonic mean of 23.1."]}, "run_times": {"this_property": ["r²SCAN single point with band energies, 11 runs (12 atoms, 480 k-points, spin-polarised): from 41 s (bands at 410 k-points) to 2.1 min (bands at 320 k-points) on 16 vCPUs, summing to 14 min.", "BoltzTraP2, band interpolation and Boltzmann transport, 4 runs (12 atoms): from 4 s (20 bands, 128 irreducible k-points) to 24 s (22 bands, 2,130 irreducible k-points) on 4 vCPUs (Intel Xeon), summing to 41 s.", "Together these used 3.7 vCPU-hours."]}}